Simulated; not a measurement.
{"formula": "Sr2ScP2", "space_group": "Ibam", "property": "Bader charges", "method": {"name": "r²SCAN+rVV10, with Bader's analysis of the density", "program": "our DFT code", "known_error": "In our tests on over 100 crystals, our DFT code's and VASP's mean charges of an element differed by 0.01 e in the median, and by about 0.3 e at most, in perchlorates, where our DFT code's match a calculation with all the electrons."}, "notes": ["A Bader charge is not an oxidation state: in a salt it's usually smaller, and in an alloy it also counts how the atoms share the space.", "Our own script averages the atoms' charges, and gives any maximum of the density on a bond between two like atoms of a non-metal or metalloid to those atoms.", "Electrons between the atoms, as in an electride, count as an atom's unless the density has a maximum there.", "The remaining notes are on the crystal's structure and ground state.", "r²SCAN+rVV10 can give a metal moments that are too large, or that the real one lacks, and can choose the wrong order."], "structure": {"cell": {"a": 7.147, "b": 12.171, "c": 6.272}, "sites": [["Sr", "8j", 0.1544, 0.3518, 0], ["Sc", "4a", 0, 0, 0.25], ["P", "8j", 0.2289, 0.1076, 0]], "relaxed_in": "r²SCAN+rVV10", "starting_structure": "a calculated one from the Alexandria database"}, "values": {"mean_charges_e": {"Sr": 1.38, "Sc": 1.41, "P": -2.08}, "mean_basin_volumes_Å3": {"Sr": 21.3, "Sc": 12.8, "P": 40.5}}, "ground_state": {"method": "r²SCAN+rVV10", "program": "our DFT code", "energy_above_hull_meV_per_atom": 93, "magnetic_order": "antiferromagnetic"}, "run_times": {"this_property": ["Our DFT code, r²SCAN+rVV10 single point with Bader charges (20 atoms, 160 k-points, spin-polarised): 42 s on 16 vCPUs (AMD EPYC)."]}}